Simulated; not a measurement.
{"formula": "Ca2Pd6P", "space_group": "R-3m", "property": "optical response and colour of a metal", "method": {"name": "r²SCAN", "program": "dft", "known_error": "In our tests on 21 metals, its reflectance near 633 nm missed the measured one by 4 percentage points in the median, but by 19 to 28 in copper, TiN and AuAl₂, and in an earlier test by 38 in VN."}, "notes": ["The spectrum is that of independent particles, without local fields or spin–orbit coupling. The free electrons' damping isn't calculated, but taken as 0.1 eV. The transitions between bands are smeared by 0.1 eV, and their lifetimes, which would smooth peaks and dips, are left out.", "A reflectance is a flat surface's at normal incidence, and the colour is that of its mirror reflection in daylight. They and ε are means over polarisations. The film is free-standing and has that mean ε, and the sunlight is AM1.5G. The sphere is far smaller than the wavelength, and a value for a range is a mean over photon energy. The dip is the lowest clear local minimum from 390 to 750 nm, and its place is only rough.", "The lowest plasmon is taken as the first energy at which ε₁ rises through zero with an ε₂ under 2, or under 5 if that zero is sharp. The strongest peak of energy loss can lie far higher. Over 8 eV ε₁ often grazes zero, so the plasmon can be many eV wide, and another zero could have counted. Its energy hasn't been tested against measurement."], "values": {"unscreened_plasma_energy_of_free_electrons_eV": 3.38, "polarisation_of_plasmon_and_onset": "none, as they are those of the mean ε", "lowest_plasmon_eV": 10.68, "interband_onset_eV": null, "reflectance_percent": {"450 nm": 44, "550 nm": 45, "633 nm": 45, "650 nm": 47}, "permittivity_at_633_nm": {"ε1": -0.25, "ε2": 12}, "dip_in_reflectance": {"wavelength_nm": 600, "reflectance_percent": 43}, "interband_ε2": {"0.5 eV": 31, "0.75 eV": 47, "1 eV": 33, "1.25 eV": 27, "1.5 eV": 23, "2 eV": 12, "3 eV": 12, "5 eV": 5.3}, "plasmonic_quality_−ε1/ε2_at_633_nm": 0.02, "colour_CIELAB": {"L*": 72, "a*": -1, "b*": 0, "C*": 1}, "sunlight_absorbed_by_an_opaque_piece_percent": 46, "daylight_through_a_10_nm_film_percent": 34, "width_of_hyperbolic_range_eV": 0.0, "absorption_of_a_small_sphere_in_water_um2_per_um3": {"400 to 700 nm": 18, "700 to 1350 nm": 6.1}, "mean_interband_ε2_from_800_to_2500_nm": 33}, "structure": {"cell": {"a": 5.856, "c": 15.741}, "sites": [["Ca", "6c", 0, 0, 0.2605], ["Pd", "18h", 0.161, 0.839, 0.5717], ["P", "3a", 0, 0, 0]], "relaxed_in": "r²SCAN", "starting_structure": "a guess, made by putting other elements into another crystal's structure, and relaxing or resizing it with learned potentials"}, "ground_state": {"method": "r²SCAN", "program": "dft", "energy_above_hull_meV_per_atom": 0, "magnetic_order": "none"}, "notes_on_the_results": {"notes": ["The mean ε₁ first rises through zero at 0.50 eV, but with an ε₂ of 40 that is too damped to count as a plasmon. The lowest zero that is sharp, or has little loss, is the plasmon at 10.68 eV.", "Up to 8 eV, the mean ε₂ of the transitions between bands has a local peak of 47 at 0.8 eV. It is already over 1 at 0.3 eV, the lowest energy that is looked at, so no onset is given. A clear window, in which it stays under 1 just above the plasmon, is looked for only where the plasmon lies under 5 eV.", "At 633 nm, by axis, ε is 0.61 + 10i across c and −2.0 + 15i along c. Depending on the polarisation, it reflects 42% across c and 51% along c, a contrast of 10 points by the unrounded values.", "The absorption of a small sphere of it in water has no strong, clear peak between 0.5 and 5 eV, but rises to 81 μm² per μm³ by 5 eV. The sphere's plasmon needs ε₁ near −3.5 and a small ε₂.", "From 1.93 eV to 3.24 eV, ε₁ is negative for one polarisation and positive for another, and that is the widest of several such stretches. But to count as hyperbolic it has to be larger in size than ε₂ in both, and no such range is 0.05 eV wide. Within that stretch it comes nearest at 2.52 eV, where ε is 3.6 + 12i across c and −3.0 + 13i along c."]}, "run_times": {"this_property": ["r²SCAN single point with independent-particle optics (9 atoms, 432 k-points, 154 bands, k·p interpolation between the k-points): 99 s on 4 vCPUs (AMD EPYC)."]}}